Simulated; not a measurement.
{"formula": "MgNH", "space_group": "P6/m", "property": "doping limits", "method": {"name": "r²SCAN supercells of the charged native defects, at one k-point, corrected for their size, and set against HSE06's band edges", "program": "VASP 6.6.1, with our DFT code for the band edges and the permittivity, and pydefect 0.10.1 for the correction", "known_error": "Where two crystals' limits differed by 0.75 eV or more, the one with the lower value had reached the higher measured carrier density in 26 of 26 p-type pairs, mostly against three oxides, and 36 of 47 n-type ones, and in wide gaps the limits can be too hopeful by 0.7 eV or more."}, "notes": ["The limits are from vacancies of Mg, N and H; the vacancy of a whole NH ion; interstitial Mg, N and H; the antisites N on Mg, N on H, Mg on N, H on N and H on Mg. Net charges are in brackets, with any spin. With its electrons paired, each is taken at its usual charges, or, if it has none, at growing charges of both signs, up to one that is too great for it, and beyond 4 only as far as its ions' full charges lead. Unpaired electrons are tried where one of those states has a level for them. A listed state needn't be the defect's stable one anywhere in the gap, and at a high charge may include carriers that the host traps beside it. No molecular ion was calculated as an interstitial. The supercell has 108 atoms, and its images lie 11.0 Å apart. There, at one mean-value k-point, away from Γ, VASP relaxed 100 defect structures with PBEsol, and then, with r²SCAN, each defect's best at each charge that it held. A relaxation stops, often at its first step in the second functional, once it is predicted to gain under 4 meV more in the first or 8 meV in the second, and that gain is counted. One that runs out of steps may have up to 50 meV left. The size correction (after Kumagai and Oba) uses a static permittivity of 5.3 to 7.4 by axis.", "A limit is the Fermi level at which the first of these native defects costs nothing, and says nothing of whether a dopant dissolves or is shallow.", "The remaining notes are on the crystal's structure and ground state.", "A real form can lie above another if it is made at high pressure or temperature. DFT can also misrank two forms, as r²SCAN puts rutile above anatase, and hcp Co above bcc.", "The gap in r²SCAN is typically 20 to 30% too narrow, by our tests."], "caution": "The crystal's structure or ground state is in some doubt; see the notes after the results.", "values": {"host_band_gap_eV": 3.51, "p_type_limit_above_valence_band_eV": null, "n_type_limit_below_conduction_band_eV": null, "growth_for_these_limits": "the one that needs the least gas"}, "structure": {"cell": {"a": 11.551, "c": 3.683}, "sites": [["Mg", "6j", 0.0709, 0.4269, 0], ["Mg", "6k", 0.1342, 0.7181, 0.5], ["N", "6j", 0.1376, 0.632, 0], ["N", "6k", 0.0756, 0.3459, 0.5], ["H", "6j", 0.2377, 0.6649, 0], ["H", "6k", 0.0571, 0.2493, 0.5]], "relaxed_in": "r²SCAN", "starting_structure": "a measured one from the Crystallography Open Database"}, "ground_state": {"method": "r²SCAN", "program": "our DFT code", "energy_above_hull_meV_per_atom": 6, "magnetic_order": "none"}, "notes_on_the_results": {"notes": ["Aligned by the mean electrostatic potential, HSE06's valence-band top lies 0.62 eV below r²SCAN's, and its conduction-band bottom 0.13 eV above r²SCAN's, whose gap is 2.76 eV with the supercell's settings. HSE06 can make a gap this wide too narrow, and both limits too hopeful. In our tests the limits were up to 0.7 eV too hopeful in main-group oxides and nitrides, and the gaps fell shortest in salts, while those of titanates and a tantalate were about right. The chemical potentials are bounded by the crystal's competing phases, calculated in our DFT code with r²SCAN at 0 K, and by H₂ and N₂ at 1000 K and 1 bar, with free energies from CODATA and the NIST-JANAF tables. Any lower form of its own formula is ignored.", "p-type limit: not settled, since the atoms didn't settle around one form of Mg on N (3+), which might pin first. The structures that did settle put it at 1.62 eV or more, counted from the valence-band top into the gap. With the Fermi level at that value, the N vacancy (+) costs nothing. This is with chemical potentials, counted from the elements at 0 K, of −0.85 eV for Mg, −1.03 eV for N and −0.34 eV for H, in equilibrium with N₂ gas at 1000 K and 1 bar and solid Mg₃N₂ from the Materials Project. By these energies the crystal can't form from H₂ and N₂ at 1000 K and 1 bar (−0.71 eV for H and −1.03 eV for N), so the growth that needs the least of those gases is taken, whether or not it is the best. For p-type doping it is usually the worst.", "In that growth, with the Fermi level at the valence-band top, the formation energies, in the order in which the donors would pin it, are −1.62 eV for the N vacancy (+), −2.23 eV for the NH vacancy (2+), −2.38 eV for Mg on N (3+), −1.53 eV for H on N (2+), −0.63 eV for the NH vacancy (+, spin 1/2), −0.99 eV for Mg on N (2+, spin 1/2), −0.09 eV for interstitial N (2+, spin 1/2), 0.37 eV for N on H (2+), 1.07 eV for Mg on N (+), 1.08 eV for N on H (+, spin 1/2), 3.89 eV for N on Mg (3+), 4.21 eV for N on Mg (2+, spin 1/2), 2.20 eV for interstitial N (+) and 5.37 eV for N on Mg (+). For a lower form of interstitial N (+), interstitial N (3+), interstitial Mg (2+), interstitial H (+), a lower form of N on Mg (+) and a lower form of N on Mg (3+) there is only a rough estimate from PBEsol, by which each would pin the Fermi level later. Around the N vacancy (+), one H atom nearby moves 1.0 Å, into the empty site, and then has 3 Mg at 2.07 to 2.18 Å.", "n-type limit: not settled, since the atoms didn't settle around one form of the Mg vacancy (2−), which might pin first. The structures that did settle put it at −0.18 eV or more, counted from the conduction-band bottom into the gap. Only with the Fermi level at that value would the H vacancy (−) cost nothing. This is in the same growth.", "In that growth, with the Fermi level at the conduction-band bottom, the formation energies, in the order in which the acceptors would pin it, are 0.18 eV for the H vacancy (−), 1.40 eV for the Mg vacancy (2−), 1.35 eV for interstitial H (−), 1.46 eV for H on Mg (−), 4.45 eV for N on H (2−), 2.84 eV for interstitial N (−), 2.92 eV for the Mg vacancy (−, spin 1/2), 3.35 eV for N on H (−, spin 1/2) and 4.71 eV for Mg on N (−). Where a defect costs more at a greater charge, by these energies it never takes that charge with the Fermi level in the gap. For interstitial N (3−), N on Mg (−), N on Mg (3−), a lower form of N on H (2−) and a lower form of H on Mg (−) there is only a rough estimate from PBEsol, by which each would pin the Fermi level later. Around the H vacancy (−), its nearest N (at first 1.02 Å away) moves about 0.05 Å inwards.", "The N vacancy (3+), the N vacancy (2+), N on H (4+), N on H (3+), Mg on N (5+) and Mg on N (4+) are left out, since each doesn't hold that charge here, and takes electrons from the valence band or from distant atoms. The N vacancy (3−), the N vacancy (−), the N vacancy (2−), N on Mg (5−), N on Mg (4−), N on H (4−), N on H (3−), Mg on N (3−) and Mg on N (2−) are left out, since each doesn't hold that charge here, and gives electrons to the conduction band or to distant atoms. Whether a defect holds a charge was tested only in PBEsol or r²SCAN, so a state that is left out might be held with the Fermi level between r²SCAN's band edge and HSE06's. One of the runs for each of interstitial N (+) and interstitial N (3+) gave no usable energy, so a cheaper form may have been missed.", "The remaining notes are on the crystal's structure and ground state.", "The crystal lies 6 meV per atom above another structure of this formula, one from our own calculations in space group Pnma."]}, "run_times": {"this_property": ["Our DFT code, r²SCAN single point (36 atoms, 24 k-points): 11 s on 4 vCPUs (Intel Xeon).", "Our DFT code, HSE06 single point with band energies (36 atoms, 24 k-points, bands at 4 k-points): 2.4 min on 16 vCPUs (Intel Xeon).", "Our DFT code, r²SCAN single point with band energies (36 atoms, 72 k-points, bands at 4 k-points): 7 s on 16 vCPUs (AMD EPYC).", "Our DFT code, r²SCAN DFPT Γ-point phonons, permittivity and Born charges with their ground state (36 atoms, 72 k-points, further k-points of its own for the field's response): 1.7 min on 16 vCPUs (AMD EPYC).", "pydefect, finite-size charge corrections, 125 runs: 2 to 4 s each on 4 vCPUs, summing to 5.5 min.", "Our DFT code, r²SCAN DFPT permittivity and Born charges with their ground state (36 atoms, 72 k-points, further k-points of its own for the field's response): 27 s on 16 vCPUs (AMD EPYC).", "Our DFT code, RPA@r²SCAN dielectric matrix at one q-point with its ground state (36 atoms, 3 k-points, 1,775 empty bands, 150 eV screening cutoff): 80 s on 16 vCPUs (Intel Xeon).", "Our DFT code, DD-RSH-CAM single point (36 atoms, 24 k-points): 82 s on 16 vCPUs (Intel Xeon).", "Our DFT code, DD-RSH-CAM's screened stand-in single point with band energies (36 atoms, 24 k-points, bands at 4 k-points): 2.6 min on 16 vCPUs (Intel Xeon).", "Its runs, timed or not, include those on the perfect crystal, and any on an element, but not those behind its hull of competing phases."]}}